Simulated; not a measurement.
{"formula": "Cd2ZnSe3", "space_group": "Imm2", "property": "Seebeck coefficient against doping and temperature", "of": {"carriers": "electrons"}, "method": {"name": "Boltzmann equation at a constant relaxation time, on r²SCAN's bands with spin–orbit coupling and without rVV10", "program": "The DFT code and BoltzTraP2 26.3.1"}, "notes": ["BoltzTraP2 interpolated the bands from 204 k-points that symmetry leaves distinct, and misses further points near the edges by about 1 meV.", "Each mass is that of one parabolic band with as many electrons and the same conductivity or Seebeck coefficient.", "The values without an axis are for grains of all orientations side by side.", "While one sign of carrier conducts, the coefficient depends on how the relaxation time changes with energy, and not on its length. The second set of values has scattering in proportion to the density of states, which in doped crystals missed measurements by more, nearly always falling short, and sometimes had the wrong sign.", "The highest power factor is sought among the dopings of 10¹⁷ to 10²¹ per cm³ that give the coefficient the carriers' own sign, and leave the Fermi level within 0.5 eV of the gap.", "Doping only moves the Fermi level in the static crystal's bands, which is crude at 10²¹ per cm³. Phonon drag and polarons are left out, and whether the crystal can be so doped or so heated isn't calculated.", "The remaining notes are on the crystal's structure and ground state.", "The gap in r²SCAN+rVV10 is typically 20 to 30% too narrow, by our tests."], "caution": "Some of these results are doubtful; see the notes after them.", "structure": {"cell": {"a": 4.179, "b": 12.61, "c": 5.976}, "sites": [["Cd", "4d", 0, 0.3367, 0], ["Zn", "2a", 0, 0, 0.0014], ["Se", "2b", 0, 0.5, 0.7237], ["Se", "4d", 0, 0.1586, 0.7676]], "relaxed_in": "r²SCAN+rVV10", "starting_structure": "a calculated one from the Alexandria database"}, "values": {"net_doping_per_cm3": [1e+18, 1e+19, 1e+20, 1e+21], "seebeck_coefficient_microvolt_per_K": {"300 K": [-213, -71, null, null], "600 K": [-303, -131, null, null], "900 K": [-360, -178, -62, null]}, "seebeck_coefficient_with_scattering_by_density_of_states_microvolt_per_K": {"300 K": [-163, -38, null, null], "600 K": [-245, -80, null, null], "900 K": [-296, -118, -15, null]}, "seebeck_coefficient_by_axis_microvolt_per_K": {"a": {"300 K": [-213, -71, null, null], "600 K": [-302, -131, null, null], "900 K": [-360, -178, -62, null]}, "b": {"300 K": [-213, -71, null, null], "600 K": [-303, -131, null, null], "900 K": [-360, -178, -62, null]}, "c": {"300 K": [-213, -72, null, null], "600 K": [-303, -132, null, null], "900 K": [-360, -178, -62, null]}}, "conductivity_over_relaxation_time_1e18_per_ohm_m_s": {"300 K": [0.24, 2.1, null, null], "600 K": [0.22, 2.0, null, null], "900 K": [0.2, 1.9, 13, null]}, "conductivity_over_relaxation_time_by_axis_1e18_per_ohm_m_s": {"a": {"300 K": [0.24, 2.1, null, null], "600 K": [0.22, 2.0, null, null], "900 K": [0.2, 1.9, 13, null]}, "b": {"300 K": [0.25, 2.2, null, null], "600 K": [0.23, 2.1, null, null], "900 K": [0.21, 1.9, 14, null]}, "c": {"300 K": [0.24, 2.1, null, null], "600 K": [0.22, 2.0, null, null], "900 K": [0.2, 1.9, 13, null]}}, "undoped_seebeck_coefficient_microvolt_per_K": {"600 K": -720, "900 K": -471}, "undoped_seebeck_coefficient_with_scattering_by_density_of_states_microvolt_per_K": {"600 K": -949, "900 K": -628}, "undoped_seebeck_coefficient_by_axis_microvolt_per_K": {"a": {"600 K": -656, "900 K": -435}, "b": {"600 K": -778, "900 K": -505}, "c": {"600 K": -730, "900 K": -474}}, "undoped_conductivity_over_relaxation_time_1e18_per_ohm_m_s": {"600 K": 5.9e-05, "900 K": 0.0045}, "undoped_conductivity_over_relaxation_time_by_axis_1e18_per_ohm_m_s": {"a": {"600 K": 6.1e-05, "900 K": 0.0046}, "b": {"600 K": 5.8e-05, "900 K": 0.0045}, "c": {"600 K": 5.7e-05, "900 K": 0.0044}}, "undoped_carriers_of_each_sign_per_cm3": {"600 K": 230000000000000.0, "900 K": 1.9e+16}, "fermi_level_above_the_conduction_band_bottom_eV": {"300 K": [0.01, 0.14, null, null], "600 K": [-0.04, 0.12, null, null], "900 K": [-0.13, 0.09, 0.5, null]}, "conductivity_mass_in_electron_masses": {"300 K": [0.12, 0.13, null, null], "600 K": [0.13, 0.14, null, null], "900 K": [0.14, 0.15, 0.21, null]}, "seebeck_mass_in_electron_masses": {"300 K": [0.11, 0.11, null, null], "600 K": [0.11, 0.12, null, null], "900 K": [0.12, 0.12, 0.15, null]}, "highest_power_factor_over_relaxation_time_1e10_W_per_m_K2_s": {"300 K": 1.3, "600 K": 3.5, "900 K": 6.3}, "doping_at_that_power_factor_per_cm3": {"300 K": 3e+18, "600 K": 9e+18, "900 K": 2e+19}, "seebeck_coefficient_at_that_power_factor_microvolt_per_K": {"300 K": -131, "600 K": -136, "900 K": -135}, "gap_of_these_bands_eV": 1.13}, "ground_state": {"method": "r²SCAN+rVV10", "program": "dft", "energy_above_hull_meV_per_atom": 8, "magnetic_order": "none"}, "notes_on_the_results": {"notes": ["The bands have a gap of 1.13 eV, against a gap of 1.23 eV without spin–orbit coupling.", "Within 0.3 eV of their bottom, the conduction bands have minima at Γ (one valley).", "The undoped values hang on the gap, and the coefficient above all on the assumption that electrons and holes have the same relaxation time. At 600 and 900 K they hold only for a perfect crystal, since a real one's defects can outnumber so few carriers. At 600 K the coefficient can be tens of μV/K off, since the sums count no state over 18 kT from the Fermi level. At 300 K the gap is too wide for the sums to give them.", "A null Seebeck coefficient at one doping is where the Fermi level would lie over 0.5 eV beyond the gap, which wasn't calculated."], "on_the_method": {"known_error": "In our only tests with gaps over 1 eV in r²SCAN, on three oxides and TiCoSb, whose gaps reach 2.2 eV, it fell short of all 14 measured coefficients, typically by a third."}}, "run_times": {"this_property": ["r²SCAN single point, 2 runs (6 atoms): 7 s (64 k-points) and 7 s (243 k-points) on 4 vCPUs.", "r²SCAN single point with band energies (6 atoms, 64 k-points, bands at 78 k-points): 6 s on 16 vCPUs (AMD EPYC).", "r²SCAN single point with band energies (6 atoms, 64 k-points, bands at 4 k-points): 8 s on 4 vCPUs (Intel Xeon 6975P-C).", "r²SCAN+SOC single point with band energies, 3 runs (6 atoms, 64 k-points): from 17 s (bands at 50 k-points) to 28 s (bands at 105 k-points) on 16 vCPUs (AMD EPYC), summing to 63 s.", "r²SCAN+SOC single point with band energies (6 atoms, 64 k-points, bands at 25 k-points): 30 s on 4 vCPUs (AMD EPYC).", "BoltzTraP2, band interpolation and Boltzmann transport (6 atoms, 10 bands, 204 irreducible k-points): 15 s on 4 vCPUs (AMD EPYC).", "BoltzTraP2, band interpolation and search for valleys (6 atoms, 10 bands, 204 irreducible k-points): 11 s on 4 vCPUs (AMD EPYC).", "Together these used 24 vCPU-minutes."]}}